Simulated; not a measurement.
{"formula": "CsAu", "space_group": "Pm-3m", "property": "relaxed structure and ground state", "method": {"name": "r²SCAN", "program": "VASP 6.6.1", "in_general": "The crystal is relaxed with density functional theory in VASP, a plane-wave PAW code, using r²SCAN, a meta-GGA functional, with spin. DFT starts from a learned potential's guess (PET-MAD or PET-OMat) where that lies near the starting structure, and from the starting structure too where the guess goes far. A few collinear magnetic orders are tried wherever a moment survives, and the relaxation keeps the starting symmetry unless such an order lowers it. All this is at 0 K, for perfectly ordered crystals, without zero-point energy, spin–orbit coupling, a Hubbard U or long-range dispersion forces. VASP gives the energies, forces and stresses, and our own optimiser moves the atoms and the cell, with the stress corrected for the finite cutoff."}, "structure": {"cell": {"a": 4.274}, "sites": [["Cs", "1a", 0, 0, 0], ["Au", "1b", 0.5, 0.5, 0.5]], "relaxed_in": "r²SCAN", "starting_structure": "a measured one from the Crystallography Open Database", "before_relaxation": {"space_group": "Pm-3m", "cell": {"a": 4.258}, "sites": [["Cs", "1a", 0, 0, 0], ["Au", "1b", 0.5, 0.5, 0.5]]}}, "values": {"volume_Å3_per_atom": 39.03, "density_g_per_cm3": 7.02, "formation_energy_eV_per_atom": -0.371, "cohesive_energy_eV_per_atom": 2.41, "band_gap_eV": 1.32, "least_direct_gap_eV": 1.88, "magnetic_order": "none"}, "measured": ["Measured at 293 K: a = 4.258 Å (Zachwieja, Zeitschrift für anorganische und allgemeine Chemie 619, 1095, 1993; COD 1517937). The relaxed volume is 1.1% larger."], "notes_on_the_results": {"notes": ["Relaxed CsAu: space group Pm-3m, 2 atoms in the primitive cell, 39.03 Å³ per atom, 7.02 g/cm³", "Neighbours: Cs has 8 Au at 3.70 Å and 6 Cs at 4.27 Å. Au has 8 Cs at 3.70 Å [cube].", "Formation energy: −0.371 eV per atom, from bcc Cs (space group Im-3m) and fcc Au (space group Fm-3m).", "Magnetism: no moments survive from a start with parallel spins.", "Band gap (r²SCAN): 1.32 eV, indirect, from R to X. The least direct gap is 1.88 eV, at R."]}, "run_times": {"this_calculation": ["VASP, r²SCAN single point (2 atoms, 54 k-points, spin-polarised, light settings): 20 s on 4 vCPUs (AMD EPYC).", "The learned potential PET-OMat, finite-difference Hessian to precondition DFT's relaxation, 2 runs (2 atoms): 10 to 12 s each on 4 vCPUs (AMD EPYC).", "VASP, r²SCAN relaxation, 2 runs (2 atoms, 3 steps): 1.8 min (54 k-points) and 1.9 min (256 k-points) on 4 vCPUs (AMD EPYC).", "VASP, r²SCAN single point with band energies (2 atoms, 108 k-points, bands at 53 k-points): 66 s on 4 vCPUs (AMD EPYC).", "Together these used 22 vCPU-minutes."]}}